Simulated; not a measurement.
{"subject": "A step of wet etching: the Sn–O bond of Sn(CH₃)(OH)₂–OSn(OH)₂CH₃, attacked in water by H₂O₂, keeping its O–O bond, with 3 further water molecules", "context": "The cluster is a free molecule that stands for one site of a tin-oxo resist, with no lattice to hold it. A metal starts with at most four neighbours here, fewer than it has in many solids, and so may react far more easily than its film. Its levels include its uptake of water, which is taken to be fast, so they aren't like for like with a nonmetal's. It can take up only the case's own few waters, which it shares with any second metal, so it may still have too few. The etchant is met in peroxide baths. Clusters and etchants are crossed systematically, so this needn't be a workable etch, and one step's rate isn't a film's etch rate.", "cluster_smiles": "[CH3][Sn]([OH])([OH])[O:2][Sn:1]([CH3])([OH])[OH]", "etchant_smiles": "[OH:3]O", "numbered_atoms": "1 is the centre, 2 leaves it, and 3 or an atom like it attacks. Protons on N, O, S and halogens are free to move, so the names are of the starting forms.", "total_charge": 0, "method": {"search": "A learned potential (OrbMol-v2), with a correction for the solvent that we fitted to DFT, searched at random for the complexes, intermediates and saddles, with protons passing directly or by way of the other molecules. It kept only paths on which the named etchant breaks the named bond, though a water may bind the centre too, and which leave the cluster's other bonds whole. So an attack by another of the molecules, on another bond or on a capping group may be faster. It also left out structures with a further bridge to a metal, which can be much lower. Most of that search ran on a quicker network that we taught to copy the potential, which then refined the lowest. A second search tried more of the waters on each metal, and other ways of sharing them and their protons, at the minima and saddles of the likelier paths, and a third did so again at those that then seemed to decide the barrier. DFT converged those that seemed clearly lower, and ωB97M-V chose among them. B3LYP-D4 binds each of a metal's ligands about 10 kJ/mol more weakly than ωB97M-V. That, and its liking for H₃O⁺, were then allowed for in choosing those forms, the paths and the side wells. All structures are closed shells, so no path by way of radicals, or of the solid's own electrons and holes, was searched.", "structures_and_vibrations": "B3LYP-D4 in PySCF, in a C-PCM continuum of water with SMD's radii (but at least 2 Å for metals), then converged the lowest candidates, followed each saddle downhill to both its ends by relaxations in short steps, and gave the vibrations, by differences of its forces. Its basis is def2-SVP on H to F, and def2-TZVP on heavier atoms without the main groups' f functions, with diffuse functions on N, chalcogens and halogens. Every structure, vibration and energy here is from DFT or beyond. ", "energies": "Final energies are single points by PySCF, in the def2-TZVPD basis with density fitting, in SMD's continuum of water at 25 °C, with SMD18's radii for Br and I and at least 2 Å for each metal. Elements past Kr have def2's scalar-relativistic core potentials, and there is no other relativity, no spin–orbit coupling and no counterpoise correction. The second continuum is C-PCM, with 1.2 times the van der Waals radii (1.32 Å for H, and at least 2.4 Å for metals) and no surface tensions. The values in a vacuum are on the same structures. There most ions with two or more negative charges don't bind their last electrons, which only the basis holds in. CCSD(T) is a composite estimate of its basis limit in a vacuum, with ωB97M-V's solvation energy added: Hartree–Fock in quadruple zeta, MP2's correlation extrapolated from triple and quadruple zeta (both by PySCF), and Psi4's DLPNO-CCSD(T) less its local MP2 in triple zeta, with its normal cut-offs, but for a tight one on pairs and looser ones on triples. The bases are jun-cc-pV(n+d)Z for H, B to F and Al to Cl, cc-pwCVnZ for the d block, and aug-cc-pwCVnZ less its highest diffuse shell for the heavier p block, with core potentials from Cu on. The d block's outer cores and the heavier p block's d shells are correlated, and other cores are frozen. On 14 small reactions of ours, the local approximation was 0.014 eV (0.6% of their mean size) from canonical CCSD(T) on average, and at most 0.04 eV (3%), and bound every complex a little too weakly.", "charges_and_bond_orders": "Charges, Wiberg's bond orders (both in intrinsic atomic orbitals) and frontier levels are ωB97M-V's in SMD. Atoms are numbered by their lines in that point's own structure, and angles are in degrees.", "free_energies": "A free energy adds to each method's energy the zero-point and thermal terms of a rigid rotor and harmonic oscillator, with Grimme's free-rotor entropy for soft modes, at 1 mol/L. Each state is the lowest arrangement that was found for it, with no symmetry number or entropy of conformers, so values are for one bond. Changes of conformer and of hydrogen bonds, the moves of protons away from an intermediate's centre or within the reactants' and products' complexes, and a metal's uptake of water are all taken to be fast.", "barriers_and_rates": "The barrier is the largest rise in free energy along the path, from the separate reactants, their complex, or any intermediate that is reached before that rise's top. B3LYP-D4, with estimated thermal terms, judges which minima off the path are so reached. But where such a minimum seemed deep enough to raise the barrier, and its way in lay within about 30 kJ/mol of that top, ωB97M-V at 25 °C settles it for all methods. Every method's barrier is along the path that is lowest by ωB97M-V, which needn't be its own lowest. Rates are Eyring's, with no tunnelling or recrossing. The continuum is that of pure water at 25 °C at every temperature, which is a rough stand-in for a hot or concentrated bath, and its own entropy is counted in the energy. Bringing molecules together costs a gas's entropy here, so a barrier from the separate reactants probably grows too fast with temperature, by roughly 15 kJ/mol in 100 K, and these rates give no reliable activation energy."}, "known_errors": "These calculations missed their check against measurements, in every method. On 31 measured rates of molecules in water, ωB97M-V's barriers are 13 kJ/mol (17%) off on average, which is over a hundredfold in rate. It orders 49 of 53 clearly different pairs of molecules' rates rightly, but its differences are about as far off as the measured ones are large. Against 19 etch rates of Si, Ge and their compounds, each taken as one site's barrier, it's 27 kJ/mol (30%) off, and orders only 16 of 21 clear pairs rightly, so it doesn't predict selectivities. Its 22 activation energies are 30 kJ/mol (51%) too low on average. No molecule tested an oxidation, fluoride's attack on Si, or any bond of Si or Ge but Si–O, and nothing tested HfO₂, ZrO₂, a low-k film or any III–V compound but AlN. For metals, ωB97M-V's barriers are 15 kJ/mol (29%) too low on average for eight exchanges on dissolved Al and Ga. Against nine etch rates of metals' oxides they are 44 (54%) too low, and order only 8 of 14 clear pairs rightly. In our own tests, three new searches in place of the one, with an earlier and less thorough way of following them up, moved 102 barriers by 4 kJ/mol (6%) on average, 13 of them by over 10, and by at most 26. Converging and vibrating the structures again in a triple-zeta basis on every atom moved 21 smaller cases' barriers by 1.2 kJ/mol (1.4%) on average, and by at most 4. The forces leave out the grid's response. Adding it, on a finer grid, moved 34 structures' free energies by 0.3 kJ/mol on average (0.4% of a typical barrier), and by at most 3.", "separate_reactants": {"about": "The zero of every level is the cluster alone at 1 mol/L, and the etchant together with its waters at 1 mol/L, each in the continuum. Its metal has taken up no more water there, so the other levels include any that it then binds.", "cluster": {"centre": "Sn6", "centre's_charge": 1.85, "centre's_neighbours": [{"atoms": "Sn6–O5", "group": "O(Sn), which leaves", "length_ang": 2.002, "bond_order": 0.67, "charge": -1.05, "hydrogen_bonds_accepted": 0}, {"atoms": "Sn6–C7", "group": "CH₃", "length_ang": 2.119, "bond_order": 0.88, "charge": -0.85, "angle_from_the_leaving_atom": 118}, {"atoms": "Sn6–O8", "group": "OH", "length_ang": 2.014, "bond_order": 0.66, "charge": -0.97, "hydrogen_bonds_accepted": 0, "angle_from_the_leaving_atom": 102}, {"atoms": "Sn6–O9", "group": "OH", "length_ang": 2.014, "bond_order": 0.66, "charge": -0.97, "hydrogen_bonds_accepted": 0, "angle_from_the_leaving_atom": 102}], "highest_filled_eV": -10.614, "lowest_empty_eV": 0.125}, "etchant_with_its_waters": {"molecules": "H₂O₂ + 3 H₂O", "highest_filled_eV": -10.452}}, "mechanism": "binding first: the metal takes a new group, beside its waters or in place of one, and the bond breaks afterwards", "lowest_path_found": [{"point": "the reactants' complex", "molecules": "Sn₂C₂H₁₄O₇ + H₂O₂ + H₂O", "free_energy_at_25_C_kJ_per_mol": {"ωB97M-V": -13.5, "PBE0-D3(BJ)": -9.9, "r²SCAN-D4": -26.6, "LC-ωPBE-D3(BJ)": -11.2, "ωB97M-V in C-PCM": -25.2}, "energy_without_thermal_terms_by_ωB97M-V_kJ_per_mol": -87.6, "centre": "Sn6", "centre's_charge": 1.83, "centre's_neighbours": [{"atoms": "Sn6–O5", "group": "O(Sn), which leaves", "length_ang": 2.012, "bond_order": 0.61, "charge": -1.0, "hydrogen_bonds_accepted": 1}, {"atoms": "Sn6–C7", "group": "CH₃", "length_ang": 2.125, "bond_order": 0.84, "charge": -0.86, "angle_from_the_leaving_atom": 117}, {"atoms": "Sn6–O8", "group": "OH₂", "length_ang": 2.379, "bond_order": 0.25, "charge": -0.76, "hydrogen_bonds_accepted": 0, "angle_from_the_leaving_atom": 83}, {"atoms": "Sn6–O9", "group": "OH", "length_ang": 2.009, "bond_order": 0.66, "charge": -0.94, "hydrogen_bonds_accepted": 0, "angle_from_the_leaving_atom": 116}, {"atoms": "Sn6–O12", "group": "OH", "length_ang": 2.088, "bond_order": 0.51, "charge": -0.92, "hydrogen_bonds_accepted": 1, "angle_from_the_leaving_atom": 92}]}, {"point": "saddle 1", "what": "Between the two ends of its descents, Sn6–O11 forms.", "unstable_mode_per_cm": "44i", "that_mode_mostly_changes": ["Sn6–O11"], "free_energy_at_25_C_kJ_per_mol": {"ωB97M-V": -3.7, "PBE0-D3(BJ)": 10.6, "r²SCAN-D4": -14.0, "LC-ωPBE-D3(BJ)": 0.1, "ωB97M-V in C-PCM": -15.0}, "energy_without_thermal_terms_by_ωB97M-V_kJ_per_mol": -65.6, "centre": "Sn6", "centre's_charge": 1.85, "centre's_neighbours": [{"atoms": "Sn6–O5", "group": "OH(Sn), which leaves", "length_ang": 2.185, "bond_order": 0.37, "charge": -0.86, "hydrogen_bonds_accepted": 0}, {"atoms": "Sn6–C7", "group": "CH₃", "length_ang": 2.131, "bond_order": 0.81, "charge": -0.89, "angle_from_the_leaving_atom": 97}, {"atoms": "Sn6–O8", "group": "OH", "length_ang": 2.07, "bond_order": 0.55, "charge": -0.9, "hydrogen_bonds_accepted": 1, "angle_from_the_leaving_atom": 78}, {"atoms": "Sn6–O9", "group": "OH", "length_ang": 2.058, "bond_order": 0.59, "charge": -0.97, "hydrogen_bonds_accepted": 0, "angle_from_the_leaving_atom": 152}, {"atoms": "Sn6–O11", "group": "OH(O)", "length_ang": 3.261, "bond_order": 0.04, "charge": -0.46, "hydrogen_bonds_accepted": 0, "angle_from_the_leaving_atom": 74}, {"atoms": "Sn6–O14", "group": "OH", "length_ang": 2.055, "bond_order": 0.55, "charge": -0.88, "hydrogen_bonds_accepted": 1, "angle_from_the_leaving_atom": 85}]}, {"point": "intermediate 1", "what": "an intermediate with the bond whole, and a new group other than water on the metal", "molecules": "Sn₂C₂H₁₈O₁₀", "free_energy_at_25_C_kJ_per_mol": {"ωB97M-V": -12.2, "PBE0-D3(BJ)": 3.2, "r²SCAN-D4": -27.2, "LC-ωPBE-D3(BJ)": -7.2, "ωB97M-V in C-PCM": -28.1}, "energy_without_thermal_terms_by_ωB97M-V_kJ_per_mol": -72.2, "centre": "Sn6", "centre's_charge": 1.83, "centre's_neighbours": [{"atoms": "Sn6–O5", "group": "OH(Sn), which leaves", "length_ang": 2.19, "bond_order": 0.36, "charge": -0.86, "hydrogen_bonds_accepted": 0}, {"atoms": "Sn6–C7", "group": "CH₃", "length_ang": 2.14, "bond_order": 0.79, "charge": -0.89, "angle_from_the_leaving_atom": 96}, {"atoms": "Sn6–O8", "group": "OH", "length_ang": 2.098, "bond_order": 0.5, "charge": -0.92, "hydrogen_bonds_accepted": 1, "angle_from_the_leaving_atom": 80}, {"atoms": "Sn6–O9", "group": "OH", "length_ang": 2.059, "bond_order": 0.58, "charge": -0.98, "hydrogen_bonds_accepted": 0, "angle_from_the_leaving_atom": 161}, {"atoms": "Sn6–O11", "group": "OH(O)", "length_ang": 2.489, "bond_order": 0.2, "charge": -0.41, "hydrogen_bonds_accepted": 0, "angle_from_the_leaving_atom": 80}, {"atoms": "Sn6–O14", "group": "OH", "length_ang": 2.084, "bond_order": 0.51, "charge": -0.89, "hydrogen_bonds_accepted": 1, "angle_from_the_leaving_atom": 85}]}, {"point": "saddle 2", "what": "Between the two ends of its descents, H29 moves from O10 to O13.", "unstable_mode_per_cm": "465i", "that_mode_mostly_changes": ["O10–H29", "O13–H29"], "free_energy_at_25_C_kJ_per_mol": {"ωB97M-V": -4.0, "PBE0-D3(BJ)": 1.5, "r²SCAN-D4": -24.7, "LC-ωPBE-D3(BJ)": -1.2, "ωB97M-V in C-PCM": -19.5}, "energy_without_thermal_terms_by_ωB97M-V_kJ_per_mol": -63.4, "centre": "Sn6", "centre's_charge": 1.84, "centre's_neighbours": [{"atoms": "Sn6–O5", "group": "OH(Sn), which leaves", "length_ang": 2.065, "bond_order": 0.52, "charge": -0.85, "hydrogen_bonds_accepted": 0}, {"atoms": "Sn6–C7", "group": "CH₃", "length_ang": 2.125, "bond_order": 0.86, "charge": -0.85, "angle_from_the_leaving_atom": 124}, {"atoms": "Sn6–O8", "group": "OH", "length_ang": 2.07, "bond_order": 0.54, "charge": -0.92, "hydrogen_bonds_accepted": 1, "angle_from_the_leaving_atom": 91}, {"atoms": "Sn6–O9", "group": "OH", "length_ang": 2.013, "bond_order": 0.64, "charge": -0.93, "hydrogen_bonds_accepted": 1, "angle_from_the_leaving_atom": 106}, {"atoms": "Sn6–O10", "group": "O(O)", "length_ang": 2.319, "bond_order": 0.29, "charge": -0.49, "hydrogen_bonds_accepted": 1, "angle_from_the_leaving_atom": 78}], "other_changing_bonds": [{"atoms": "O10–H29", "length_ang": 1.24, "bond_order": 0.39}, {"atoms": "O13–H29", "length_ang": 1.179, "bond_order": 0.45}]}, {"point": "intermediate 2", "what": "an intermediate with the bond whole, and a new group other than water on the metal", "molecules": "Sn₂C₂H₁₆O₉ + H₂O", "free_energy_at_25_C_kJ_per_mol": {"ωB97M-V": -12.2, "PBE0-D3(BJ)": -0.3, "r²SCAN-D4": -28.9, "LC-ωPBE-D3(BJ)": -5.4, "ωB97M-V in C-PCM": -23.2}, "energy_without_thermal_terms_by_ωB97M-V_kJ_per_mol": -87.0, "centre": "Sn6", "centre's_charge": 1.84, "centre's_neighbours": [{"atoms": "Sn6–O5", "group": "OH(Sn), which leaves", "length_ang": 2.149, "bond_order": 0.41, "charge": -0.84, "hydrogen_bonds_accepted": 0}, {"atoms": "Sn6–C7", "group": "CH₃", "length_ang": 2.126, "bond_order": 0.85, "charge": -0.87, "angle_from_the_leaving_atom": 105}, {"atoms": "Sn6–O8", "group": "OH", "length_ang": 2.068, "bond_order": 0.55, "charge": -0.9, "hydrogen_bonds_accepted": 1, "angle_from_the_leaving_atom": 80}, {"atoms": "Sn6–O9", "group": "OH", "length_ang": 2.06, "bond_order": 0.57, "charge": -0.91, "hydrogen_bonds_accepted": 1, "angle_from_the_leaving_atom": 137}, {"atoms": "Sn6–O11", "group": "O(O)", "length_ang": 2.118, "bond_order": 0.48, "charge": -0.56, "hydrogen_bonds_accepted": 1, "angle_from_the_leaving_atom": 82}]}, {"point": "saddle 3", "what": "Between the two ends of its descents, Sn6–O5 breaks.", "unstable_mode_per_cm": "55i", "that_mode_mostly_changes": ["O5–Sn6"], "free_energy_at_25_C_kJ_per_mol": {"ωB97M-V": 0.0, "PBE0-D3(BJ)": 9.1, "r²SCAN-D4": -11.4, "LC-ωPBE-D3(BJ)": 4.5, "ωB97M-V in C-PCM": -7.6}, "energy_without_thermal_terms_by_ωB97M-V_kJ_per_mol": -66.1, "centre": "Sn6", "centre's_charge": 1.82, "centre's_neighbours": [{"atoms": "Sn6–O5", "group": "OH(Sn), which leaves", "length_ang": 2.988, "bond_order": 0.06, "charge": -0.88, "hydrogen_bonds_accepted": 1}, {"atoms": "Sn6–C7", "group": "CH₃", "length_ang": 2.128, "bond_order": 0.85, "charge": -0.84, "angle_from_the_leaving_atom": 81}, {"atoms": "Sn6–O8", "group": "OH", "length_ang": 2.023, "bond_order": 0.62, "charge": -0.92, "hydrogen_bonds_accepted": 1, "angle_from_the_leaving_atom": 64}, {"atoms": "Sn6–O9", "group": "OH", "length_ang": 2.018, "bond_order": 0.65, "charge": -0.95, "hydrogen_bonds_accepted": 0, "angle_from_the_leaving_atom": 167}, {"atoms": "Sn6–O11", "group": "O(O)", "length_ang": 2.12, "bond_order": 0.47, "charge": -0.55, "hydrogen_bonds_accepted": 1, "angle_from_the_leaving_atom": 85}, {"atoms": "Sn6–O14", "group": "OH₂", "length_ang": 2.379, "bond_order": 0.24, "charge": -0.75, "hydrogen_bonds_accepted": 0, "angle_from_the_leaving_atom": 85}]}, {"point": "the products' complex", "molecules": "SnCH₈O₅ + SnCH₈O₄ + H₂O", "free_energy_at_25_C_kJ_per_mol": {"ωB97M-V": -3.3, "PBE0-D3(BJ)": 2.8, "r²SCAN-D4": -17.8, "LC-ωPBE-D3(BJ)": 0.7, "ωB97M-V in C-PCM": -9.1}, "energy_without_thermal_terms_by_ωB97M-V_kJ_per_mol": -76.4, "centre": "Sn6", "centre's_charge": 1.84, "centre's_neighbours": [{"atoms": "Sn6–O5", "group": "OH(Sn), which leaves", "length_ang": 3.728, "bond_order": 0, "charge": -0.9, "hydrogen_bonds_accepted": 1}, {"atoms": "Sn6–C7", "group": "CH₃", "length_ang": 2.125, "bond_order": 0.85, "charge": -0.86}, {"atoms": "Sn6–O8", "group": "OH", "length_ang": 2.032, "bond_order": 0.6, "charge": -0.9, "hydrogen_bonds_accepted": 1}, {"atoms": "Sn6–O9", "group": "OH", "length_ang": 1.998, "bond_order": 0.68, "charge": -0.95, "hydrogen_bonds_accepted": 0}, {"atoms": "Sn6–O11", "group": "O(O)", "length_ang": 2.127, "bond_order": 0.46, "charge": -0.55, "hydrogen_bonds_accepted": 1}, {"atoms": "Sn6–O14", "group": "OH₂", "length_ang": 2.331, "bond_order": 0.27, "charge": -0.74, "hydrogen_bonds_accepted": 0}]}], "barrier": {"at_25_C_kJ_per_mol": {"ωB97M-V": 13.6, "PBE0-D3(BJ)": 20.4, "r²SCAN-D4": 17.5, "LC-ωPBE-D3(BJ)": 15.7, "ωB97M-V in C-PCM": 20.5}, "range_over_the_methods_kJ_per_mol": 6.9, "that_range_as_percent_of_ωB97M-V's_barrier": 51, "by_ωB97M-V_it_runs": "from the reactants' complex to saddle 3", "its_parts_by_ωB97M-V_kJ_per_mol": {"energy_in_a_vacuum": 37.8, "the_continuum": -16.3, "zero_point_energy": -6.8, "thermal_enthalpy": 1.1, "minus_T_times_entropy": -2.2}, "the_same_rise_by_the_structures'_B3LYP-D4_kJ_per_mol": 23.2}, "rates": [{"celsius": 25, "barrier_by_ωB97M-V_kJ_per_mol": 13.6, "log10_of_the_rate_per_second_with_1_mol_per_L_of_etchant": {"ωB97M-V": 10.4, "PBE0-D3(BJ)": 9.2, "r²SCAN-D4": 9.7, "LC-ωPBE-D3(BJ)": 10.0, "ωB97M-V in C-PCM": 9.2}}, {"celsius": 80, "barrier_by_ωB97M-V_kJ_per_mol": 13.2, "log10_of_the_rate_per_second_with_1_mol_per_L_of_etchant": {"ωB97M-V": 10.9, "PBE0-D3(BJ)": 9.7, "r²SCAN-D4": 10.4, "LC-ωPBE-D3(BJ)": 10.5, "ωB97M-V in C-PCM": 9.7}}], "ways_into_side_wells": [{"from": "the reactants' complex", "to": "an intermediate with the bond whole, and a new group other than water on the metal", "point": "saddle 4", "what": "Between the two ends of its descents, Sn6–O10 forms, H27 moves from O12 to O3 and H31 moves from O10 to O12.", "unstable_mode_per_cm": "559i", "that_mode_mostly_changes": ["O3–H27", "O10–H31", "O12–H27", "O12–H31"], "free_energy_at_25_C_kJ_per_mol": {"ωB97M-V": 7.6, "PBE0-D3(BJ)": 4.3, "r²SCAN-D4": -19.6, "LC-ωPBE-D3(BJ)": 4.0, "ωB97M-V in C-PCM": -3.4}, "energy_without_thermal_terms_by_ωB97M-V_kJ_per_mol": -50.3, "centre": "Sn6", "centre's_charge": 1.83, "centre's_neighbours": [{"atoms": "Sn6–O5", "group": "O(Sn), which leaves", "length_ang": 2.019, "bond_order": 0.61, "charge": -1.02, "hydrogen_bonds_accepted": 1}, {"atoms": "Sn6–C7", "group": "CH₃", "length_ang": 2.128, "bond_order": 0.83, "charge": -0.87, "angle_from_the_leaving_atom": 115}, {"atoms": "Sn6–O8", "group": "OH", "length_ang": 2.093, "bond_order": 0.51, "charge": -0.9, "hydrogen_bonds_accepted": 1, "angle_from_the_leaving_atom": 90}, {"atoms": "Sn6–O9", "group": "OH", "length_ang": 2.032, "bond_order": 0.6, "charge": -0.9, "hydrogen_bonds_accepted": 1, "angle_from_the_leaving_atom": 122}, {"atoms": "Sn6–O10", "group": "O(O)", "length_ang": 2.259, "bond_order": 0.33, "charge": -0.52, "hydrogen_bonds_accepted": 1, "angle_from_the_leaving_atom": 80}], "other_changing_bonds": [{"atoms": "O3–H27", "length_ang": 1.313, "bond_order": 0.34}, {"atoms": "O10–H31", "length_ang": 1.34, "bond_order": 0.31}, {"atoms": "O12–H27", "length_ang": 1.127, "bond_order": 0.51}, {"atoms": "O12–H31", "length_ang": 1.109, "bond_order": 0.53}]}, {"from": "intermediate 2", "to": "an intermediate with the bond whole, and a new group other than water on the metal", "point": "saddle 5", "what": "Between the two ends of its descents, H27 moves from O12 to O8 and H30 moves from O5 to O12.", "unstable_mode_per_cm": "880i", "that_mode_mostly_changes": ["O5–H30", "O12–H30", "O8–H27", "O12–H27"], "free_energy_at_25_C_kJ_per_mol": {"ωB97M-V": 21.4, "PBE0-D3(BJ)": 16.1, "r²SCAN-D4": -8.3, "LC-ωPBE-D3(BJ)": 18.9, "ωB97M-V in C-PCM": 13.0}, "energy_without_thermal_terms_by_ωB97M-V_kJ_per_mol": -41.3, "centre": "Sn6", "centre's_charge": 1.83, "centre's_neighbours": [{"atoms": "Sn6–O5", "group": "O(Sn), which leaves", "length_ang": 2.055, "bond_order": 0.55, "charge": -0.95, "hydrogen_bonds_accepted": 1}, {"atoms": "Sn6–C7", "group": "CH₃", "length_ang": 2.129, "bond_order": 0.83, "charge": -0.86, "angle_from_the_leaving_atom": 115}, {"atoms": "Sn6–O8", "group": "OH", "length_ang": 2.165, "bond_order": 0.42, "charge": -0.87, "hydrogen_bonds_accepted": 1, "angle_from_the_leaving_atom": 87}, {"atoms": "Sn6–O9", "group": "OH", "length_ang": 2.02, "bond_order": 0.64, "charge": -0.91, "hydrogen_bonds_accepted": 1, "angle_from_the_leaving_atom": 110}, {"atoms": "Sn6–O11", "group": "O(O)", "length_ang": 2.176, "bond_order": 0.43, "charge": -0.56, "hydrogen_bonds_accepted": 1, "angle_from_the_leaving_atom": 92}], "other_changing_bonds": [{"atoms": "O5–H30", "length_ang": 1.286, "bond_order": 0.35}, {"atoms": "O8–H27", "length_ang": 1.338, "bond_order": 0.32}, {"atoms": "O12–H27", "length_ang": 1.116, "bond_order": 0.52}, {"atoms": "O12–H30", "length_ang": 1.148, "bond_order": 0.48}]}], "net_reaction": {"about": "That bond's reaction with the neutral reagent, between separate molecules in the continuum with no explicit water, each at 1 mol/L but for water, which is pure. Against eight measured equilibria, ωB97M-V's net reactions are 28 kJ/mol (109%) too favourable for the four in which HF replaces a borate's OH, and 6 (47%) off on average for the rest.", "smiles": "OO + [CH3][Sn]([OH])([OH])[O][Sn]([CH3])([OH])[OH] >> [CH3][Sn]([OH])([OH])[OH] + [CH3][Sn]([OH])([OH])[O]O", "free_energy_at_25_C_kJ_per_mol": {"ωB97M-V": -0.4, "PBE0-D3(BJ)": 0.1, "r²SCAN-D4": -1.4, "LC-ωPBE-D3(BJ)": -0.4, "CCSD(T)": 4.6, "ωB97M-V in C-PCM": 4.4}, "energy_without_thermal_terms_by_ωB97M-V_kJ_per_mol": 26.3}, "other_saddles_or_held_points": {"about": "These are the structures' own B3LYP-D4 energies, with no thermal terms, above the reactants' complex. None is on the paths above.", "list": [{"between": ["an intermediate with the bond whole, and a new group other than water on the metal", "an intermediate with the bond whole, and a new group other than water on the metal"], "is_a_saddle": true, "energy_kJ_per_mol": 35.9, "changing_bonds_ang": ["O–H 1.26", "O–H 1.26", "O–H 1.17", "O–H 1.16"]}, {"between": ["the products' complex", "intermediate 1"], "is_a_saddle": true, "energy_kJ_per_mol": 41.3, "changing_bonds_ang": ["O–Sn 2.82"]}]}, "starts_in_the_search": 10291, "series": ["Sn(OH)–OSn(OH)₂CH₃, with OH or CH₃ on the centre, in which what changes is the number of CH₃ groups on the centre", "Sn(CH₃)(OH)₂–OSn(OH)₂CH₃ with each etchant"], "structures_ang": {"the separate cluster": ["C 0.478 3.279 -1.339", "Sn 0.606 1.478 -0.224", "O 2.333 0.437 -0.178", "O 0.247 1.536 1.766", "O -0.559 -0.029 -0.794", "Sn -0.592 -1.748 0.231", "C -1.932 -3.265 -0.394", "O 1.352 -2.274 0.199", "O -0.909 -1.100 2.112", "H 0.717 3.039 -2.384", "H 1.204 3.986 -0.918", "H -0.548 3.657 -1.242", "H 3.039 0.895 0.306", "H -0.329 2.275 2.018", "H -1.854 -4.095 0.322", "H -2.945 -2.843 -0.394", "H -1.639 -3.589 -1.401", "H 1.882 -1.450 0.131", "H -0.551 -0.188 2.183"], "the reactants' complex": ["C 3.007 -1.960 -1.234", "Sn 1.670 -0.538 -0.393", "O 0.490 2.718 1.513", "O 1.998 -0.700 1.655", "O -0.288 -0.857 -0.186", "Sn -1.816 0.414 -0.500", "C -3.759 -0.303 -0.025", "O -1.483 0.913 1.802", "O -1.321 2.342 -0.768", "O -0.680 -2.329 1.929", "O -0.235 -1.293 2.837", "O -1.622 0.251 -2.572", "O 0.991 -0.059 -2.655", "O 2.064 1.443 -0.259", "H 2.404 -2.745 -1.711", "H 3.628 -1.447 -1.980", "H 3.622 -2.375 -0.426", "H 1.154 2.268 0.922", "H 1.920 1.904 -1.100", "H -4.195 -0.755 -0.926", "H -3.653 -1.047 0.775", "H -4.365 0.546 0.317", "H -0.007 0.089 -2.722", "H -2.036 -0.559 -2.907", "H -0.870 2.730 0.002", "H 0.693 -1.078 2.478", "H 0.993 3.166 2.208", "H 2.744 -1.286 1.855", "H -0.602 -1.852 1.041", "H 1.414 0.701 -3.086", "H -0.757 1.588 1.861", "H -1.105 0.113 2.252"], "saddle 1": ["C -2.775 0.014 1.881", "Sn -1.782 0.219 0.006", "O -1.180 -2.012 0.092", "O -2.112 2.204 -0.378", "O 0.227 0.576 0.615", "Sn 2.251 -0.202 0.348", "C 2.647 -0.611 2.402", "O 2.509 1.799 -0.119", "O 3.861 -0.739 -0.816", "O 1.170 2.046 -2.376", "O 1.184 0.621 -2.622", "O -3.890 -0.492 -0.948", "O -1.254 -0.088 -1.936", "O 1.304 -1.848 -0.436", "H -2.016 0.082 2.672", "H -3.502 0.833 1.973", "H -3.281 -0.959 1.914", "H -0.177 -2.035 -0.124", "H 0.256 0.344 -2.350", "H 2.487 0.310 2.979", "H 1.950 -1.392 2.736", "H 3.685 -0.954 2.511", "H 1.528 -1.989 -1.369", "H 4.488 -0.008 -0.922", "H -1.662 2.488 -1.189", "H -1.286 -2.413 0.969", "H -4.017 -0.202 -1.867", "H 1.675 2.087 -1.509", "H -1.367 -1.015 -2.196", "H -4.678 -0.187 -0.468", "H 0.314 1.520 0.829", "H 3.440 2.001 -0.302"], "intermediate 1": ["C -2.879 -0.024 1.857", "Sn -1.816 0.237 0.027", "O -1.214 -1.982 0.056", "O -2.161 2.227 -0.315", "O 0.172 0.574 0.704", "Sn 2.202 -0.106 0.241", "C 2.762 -0.519 2.265", "O 2.456 1.963 0.003", "O 3.925 -0.533 -0.801", "O 1.481 1.764 -2.373", "O 1.365 0.359 -2.056", "O -3.834 -0.468 -1.066", "O -1.162 0.010 -1.900", "O 1.291 -1.898 -0.309", "H -2.148 0.000 2.677", "H -3.596 0.801 1.956", "H -3.399 -0.991 1.834", "H -0.192 -2.021 -0.096", "H 0.349 0.214 -2.019", "H 2.701 0.408 2.853", "H 2.072 -1.269 2.676", "H 3.790 -0.907 2.283", "H 1.548 -2.180 -1.200", "H 3.831 -0.299 -1.737", "H -1.732 2.528 -1.131", "H -1.386 -2.420 0.905", "H -3.935 -0.112 -1.965", "H 1.876 2.088 -1.501", "H -1.364 -0.871 -2.252", "H -4.652 -0.230 -0.597", "H 0.247 1.489 1.020", "H 3.403 2.168 -0.038"], "saddle 2": ["C 1.975 -2.130 -1.579", "Sn 1.823 -0.313 -0.459", "O 1.994 -1.524 1.507", "O 1.374 1.163 0.879", "O -0.421 -0.686 -0.327", "Sn -1.950 0.627 0.120", "C -3.898 0.497 -0.719", "O -2.133 -0.194 2.012", "O -1.069 2.289 0.837", "O -1.139 1.507 -1.866", "O -1.164 2.954 -1.757", "O 0.122 -0.891 3.238", "O 1.207 0.968 -2.091", "O 3.765 0.379 -0.406", "H 1.541 -1.953 -2.572", "H 3.036 -2.399 -1.666", "H 1.422 -2.921 -1.056", "H 1.961 -2.486 1.376", "H 4.340 -0.169 -0.962", "H -3.847 -0.194 -1.571", "H -4.588 0.126 0.049", "H -4.184 1.502 -1.056", "H -0.093 -1.601 3.861", "H 2.167 1.697 1.043", "H -0.115 2.027 0.942", "H -1.040 3.064 -0.778", "H 1.270 -1.308 2.178", "H -0.742 -0.661 2.784", "H 0.065 1.250 -2.007", "H 1.706 1.801 -2.109", "H -0.567 -1.541 0.110", "H -2.817 -0.881 2.045"], "intermediate 2": ["C -3.614 -0.127 0.855", "Sn -1.814 -0.708 -0.148", "O -2.440 -1.323 -2.006", "O -1.231 -2.553 0.583", "O 0.091 -0.838 -1.120", "Sn 1.976 0.066 -0.621", "C 3.401 -0.872 -1.890", "O 1.032 1.669 -1.524", "O 2.672 1.468 0.719", "O 1.452 -2.485 0.846", "O 1.710 -1.088 1.135", "O 0.378 2.566 1.678", "O -0.616 0.068 1.637", "O -1.503 1.451 -0.919", "H -3.779 -0.818 1.693", "H -3.491 0.899 1.226", "H -4.449 -0.182 0.143", "H -3.384 -1.134 -2.120", "H 0.261 -0.409 1.661", "H 2.892 -1.166 -2.818", "H 4.205 -0.154 -2.099", "H 3.794 -1.754 -1.368", "H 1.456 2.509 -1.291", "H 3.175 1.054 1.439", "H -1.680 -2.762 1.417", "H -0.073 -0.783 -2.076", "H 0.504 2.903 2.577", "H 1.275 2.248 1.386", "H -0.373 1.036 1.658", "H -1.749 2.123 -0.263", "H -0.531 1.626 -1.156", "H 0.452 -2.529 0.765"], "saddle 3": ["C -4.103 -0.161 0.697", "Sn -2.124 -0.482 -0.006", "O -2.361 -0.601 -2.036", "O -1.227 -2.299 0.166", "O -0.742 0.976 -0.205", "Sn 2.045 0.091 0.406", "C 1.705 -1.034 -1.369", "O 1.339 1.623 1.523", "O 3.972 -0.098 0.974", "O 1.036 -2.452 1.560", "O 1.133 -1.055 1.939", "O 0.385 2.347 -2.191", "O -1.370 -0.365 2.228", "O 2.704 1.914 -0.974", "H -4.322 -0.915 1.465", "H -4.152 0.848 1.128", "H -4.793 -0.255 -0.152", "H -1.504 -0.622 -2.490", "H -1.813 -1.000 2.813", "H 1.476 -2.067 -1.085", "H 0.865 -0.578 -1.906", "H 2.627 -0.982 -1.962", "H 1.718 2.462 1.218", "H 4.096 0.187 1.893", "H -1.168 -2.725 -0.705", "H 1.896 2.169 -1.512", "H -0.391 -0.616 2.227", "H -0.133 1.856 -1.495", "H 0.048 3.255 -2.173", "H -0.424 1.380 0.626", "H 3.387 1.661 -1.616", "H 0.193 -2.463 1.018"], "the products' complex": ["C -3.659 -0.560 2.325", "Sn -2.251 -0.354 0.745", "O -3.503 -0.170 -0.869", "O -1.207 -1.928 -0.038", "O -1.281 1.359 0.336", "Sn 2.080 -0.019 -0.502", "C 4.149 -0.288 -0.906", "O 1.429 1.381 0.819", "O 0.694 -0.771 -1.729", "O 1.297 -2.669 0.669", "O 1.623 -1.327 1.111", "O -0.658 2.313 -2.092", "O -0.566 -0.679 2.364", "O 1.928 1.702 -2.067", "H -3.591 -1.586 2.712", "H -3.401 0.161 3.111", "H -4.662 -0.362 1.926", "H -3.007 -0.021 -1.689", "H 0.327 -0.877 1.933", "H 4.256 -0.564 -1.963", "H 4.660 0.663 -0.702", "H 4.530 -1.083 -0.253", "H 1.703 2.271 0.547", "H -0.015 -1.210 -1.207", "H -1.778 -2.478 -0.599", "H 2.439 2.499 -1.851", "H -0.972 1.925 -1.227", "H -1.097 1.790 -2.780", "H -0.428 0.101 2.924", "H -0.345 1.361 0.654", "H 0.964 1.988 -2.123", "H 0.340 -2.569 0.419"], "saddle 4": ["C -1.372 -0.144 3.619", "Sn -0.604 -0.527 1.676", "O -2.305 -1.264 0.623", "O 0.286 -2.279 1.193", "O -0.356 0.986 0.414", "Sn 0.887 1.203 -1.162", "C 1.175 3.208 -1.818", "O 2.534 0.848 0.079", "O 1.499 -0.370 -2.294", "O -1.065 0.862 -2.247", "O -2.073 1.604 -1.505", "O -1.842 -1.406 -1.767", "O 1.550 -0.009 2.290", "O 2.271 -2.483 -0.706", "H -1.127 0.893 3.882", "H -0.891 -0.842 4.317", "H -2.459 -0.298 3.603", "H -3.096 -0.720 0.765", "H -0.381 -2.914 0.889", "H 0.196 3.641 -2.059", "H 1.817 3.187 -2.709", "H 1.663 3.769 -1.010", "H 3.134 0.188 -0.304", "H 0.848 -0.612 -2.971", "H 2.022 -1.753 -1.321", "H -1.757 1.440 -0.576", "H -2.101 -1.353 -0.671", "H -2.653 -1.591 -2.267", "H 2.035 0.309 1.442", "H 2.055 -0.763 2.635", "H -1.482 -0.396 -2.047", "H 1.593 -2.414 0.006"], "saddle 5": ["C -3.197 -0.764 1.856", "Sn -1.768 -0.636 0.289", "O -2.550 0.675 -1.099", "O -1.450 -1.969 -1.198", "O -0.083 0.449 0.575", "Sn 1.820 0.171 -0.151", "C 3.360 0.123 1.317", "O 1.908 2.314 -0.446", "O 1.764 0.061 -2.167", "O 1.146 -2.552 -1.400", "O 1.575 -1.991 -0.130", "O -0.203 2.858 0.617", "O -0.535 -2.341 1.351", "O -0.630 1.288 -2.999", "H -2.656 -0.763 2.812", "H -3.868 0.101 1.780", "H -3.755 -1.702 1.729", "H -2.936 1.459 -0.679", "H 0.362 -2.316 0.885", "H 3.276 -0.816 1.880", "H 4.329 0.179 0.802", "H 3.225 0.991 1.975", "H -0.069 3.212 1.512", "H 1.631 -0.884 -2.380", "H -1.781 -1.612 -2.038", "H -1.299 1.087 -2.302", "H 0.794 2.792 0.119", "H 1.876 2.538 -1.390", "H -0.359 -2.134 2.283", "H -0.284 1.715 0.682", "H 0.197 0.852 -2.696", "H 0.158 -2.386 -1.389"]}, "run_times": ["search by a learned potential (OrbMol-v2) plus a model of solvation (32 atoms): 890 s on 32 vCPUs (AMD EPYC).", "convergence of saddles, with the descents to their ends, by B3LYP-D4 in C-PCM water, in PySCF, 14 runs (32 atoms): 432 to 3,787 s each on 16 vCPUs (AMD EPYC).", "relaxation of the lowest candidates by B3LYP-D4 in C-PCM water, in PySCF, 11 runs (32 atoms): 96 to 842 s each on 16 vCPUs (AMD EPYC, Intel Xeon).", "search by a learned potential (OrbMol-v2) plus a model of solvation, 7 runs (11 to 32 atoms): 75 to 2,096 s each on 16 vCPUs (AMD EPYC, Intel Xeon).", "vibrations by B3LYP-D4 in C-PCM water, in PySCF, 12 runs (32 atoms): 877 to 1,412 s each on 32 vCPUs (AMD EPYC, Intel Xeon).", "def2-TZVPD single points in PySCF, in four functionals in SMD water, and in ωB97M-V also in C-PCM and a vacuum, 18 runs (32 atoms): 751 to 2,250 s each on 8 vCPUs (AMD EPYC, Intel Xeon).", "relaxation of the lowest candidates by B3LYP-D4 in C-PCM water, in PySCF (19 atoms): 281 s on 8 vCPUs (AMD EPYC).", "vibrations by B3LYP-D4 in C-PCM water, in PySCF (19 atoms): 412 s on 16 vCPUs (Intel Xeon).", "relaxation of the lowest candidates by B3LYP-D4 in C-PCM water, in PySCF, 4 runs (4 to 13 atoms): 19 to 130 s each on 4 vCPUs (AMD EPYC).", "vibrations by B3LYP-D4 in C-PCM water, in PySCF, 4 runs (4 to 13 atoms): 13 to 251 s each on 4 vCPUs (AMD EPYC, Intel Xeon).", "search by a learned potential (OrbMol-v2) plus a model of solvation (4 atoms): 60 s on 4 vCPUs (AMD EPYC).", "def2-TZVPD single points in PySCF, in four functionals in SMD water, and in ωB97M-V also in C-PCM and a vacuum, 5 runs (4 to 19 atoms): 22 to 623 s each on 4 vCPUs (AMD EPYC, Intel Xeon)."]}